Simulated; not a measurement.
{"formula": "C8H4N2", "space_group": "P2_1/c", "property": "electric field gradients and quadrupole couplings", "method": {"name": "r²SCAN+rVV10", "program": "dft", "known_error": "In our tests on 74 crystals, 83 quadrupole couplings of various elements lay typically 10% from the measured ones, and within 25% four times in five, though small ones can be far off."}, "notes": ["The gradients are for atoms at rest. Vzz is the tensor's principal value of largest size. A coupling is the size of eQVzz/h, for the isotope's tabulated quadrupole moment Q (Stone, IAEA, INDC(NDS)-0833, 2021). A site's number counts its element's sites in the structure's order.", "Our tests had no ²H, and no ¹⁴N in a molecule. Where water or a CH₃, NH₃ or NH₄ group turns, a measured coupling is an average, and can be far smaller.", "The remaining notes are on the crystal's structure and ground state.", "In a crystal of molecules, the gap in r²SCAN+rVV10 was typically 35 to 45% narrower than by G₀W₀ in our tests."], "structure": {"cell": {"a": 3.744, "b": 7.087, "c": 11.609, "beta": 100.05}, "sites": [["C", "4e", -0.0115, 0.0382, 0.1176], ["C", "4e", 0.1394, 0.1329, 0.9298], ["C", "4e", 0.1276, 0.1705, 0.0475], ["C", "4e", 0.2667, 0.1559, 0.5982], ["H", "4e", -0.02, 0.0695, 0.2082], ["H", "4e", 0.2535, 0.2363, 0.878], ["N", "4e", 0.3838, 0.0165, 0.6409]], "relaxed_in": "r²SCAN+rVV10", "starting_structure": "a measured one from the Crystallography Open Database"}, "values": {"sites": {"C1": {"Vzz_1e21_V_per_m2": 3.23, "asymmetry": 0.28}, "C2": {"Vzz_1e21_V_per_m2": 3.25, "asymmetry": 0.29}, "C3": {"Vzz_1e21_V_per_m2": -2.23, "asymmetry": 0.38}, "C4": {"Vzz_1e21_V_per_m2": -3.71, "asymmetry": 0.05}, "H1": {"Vzz_1e21_V_per_m2": 2.83, "asymmetry": 0.07, "isotope": "2H", "quadrupole_coupling_size_MHz": 0.195, "highest_NQR_line_MHz": 0.15}, "H2": {"Vzz_1e21_V_per_m2": 2.77, "asymmetry": 0.06, "isotope": "2H", "quadrupole_coupling_size_MHz": 0.192, "highest_NQR_line_MHz": 0.147}, "N": {"Vzz_1e21_V_per_m2": -8.02, "asymmetry": 0.06, "Vzz_axis": "towards a neighbouring C", "isotope": "14N", "quadrupole_coupling_size_MHz": 3.96, "highest_NQR_line_MHz": 3.03}}}, "ground_state": {"method": "r²SCAN+rVV10", "program": "dft", "energy_above_hull_meV_per_atom": 314, "magnetic_order": "none"}, "notes_on_the_results": {"notes": ["Among the atoms of N, Vzz lies along 2 different directions.", "By Löwdin's projections, N's p orbital along the axis of Vzz holds 1.49 electrons, and the two across it 1.11 each on average. These counts move charge from anions to cations, so they compare only between sites with like neighbours, and to about 0.03 electron. In our tests such counts followed large changes of a gradient, but not always those of about 10%.", "The remaining notes are on the crystal's structure and ground state.", "Its volume ends 8% smaller than in the measured structure from which it began. The calculation leaves out thermal and zero-point expansion."]}, "run_times": {"this_property": ["r²SCAN+rVV10 single point with electric field gradients (28 atoms, 150 k-points): 9 s on 16 vCPUs (AMD EPYC).", "r²SCAN+rVV10 single point (28 atoms, 150 k-points): 13 s on 16 vCPUs (AMD EPYC).", "Together these used 5.9 vCPU-minutes."]}}